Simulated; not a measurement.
{"series": "Ions by the loss of Br from AlBr3L (L neutral), in the gas", "what_changes": "the ligand L", "about": "These values are gathered from the members' own records, and the series may have further members that aren't given here. A pair of members is compared in the methods that have both. The methods disagree on it if two put it in opposite orders, each by more than any stated margin, and it's otherwise too close to tell if one is within that margin. Signs are counted likewise. A percentage is null where the mean size is within the margin. Agreement between methods doesn't show that they're right.", "quantities": [{"quantity": "the threshold at 0 K of dissociative attachment, with the electron on what is lost, in eV"}, {"quantity": "the threshold at 0 K of dissociative ionisation, in eV", "methods_and_checks": ["A threshold is the least energy that an electron has to bring for the parts at rest, with no barrier or resonance calculated, and a negative one means that the step gives out energy. Single points in PySCF, in a triple-zeta basis with diffuse functions (quadruple zeta for CCSD(T)), on ωB97X-D3(BJ) structures, with a shared spin–orbit shift and, unless the value is vertical, zero-point energy. A member may never have been made. Each ion has the lowest form that any start reached. Other isomers weren't searched for, and may lie lower. The check that follows covers only the members that are marked as within it. On 16 measured thresholds of dissociative ionisation (of halomethanes, three hydrides and three carbonyls), ωB97M-V is off by a mean of 0.25 eV (2.1%), which passes the limit of 3% that was set beforehand, as do its trends."], "members": [{"member": "e⁻ + AlBr3(C2H4) → AlBr2(C2H4)⁺ + Br + 2 e⁻ (L = C2H4, ethylene)", "ωB97M-V": 10.66, "PBE0-D3(BJ)": 10.72, "r²SCAN-D4": 10.76, "B2GP-PLYP-D3(BJ)": 10.69, "CCSD(T)": 10.72}, {"member": "e⁻ + AlBr3(CO) → AlBr2(CO)⁺ + Br + 2 e⁻ (L = CO, carbonyl)", "ωB97M-V": 11.13, "PBE0-D3(BJ)": 11.21, "r²SCAN-D4": 11.26, "B2GP-PLYP-D3(BJ)": 11.15, "CCSD(T)": 11.17}, {"member": "e⁻ + AlBr3(PMe3) → AlBr2(PMe3)⁺ + Br + 2 e⁻ (L = PMe3, trimethylphosphine)", "ωB97M-V": 10.1, "PBE0-D3(BJ)": 10.13, "r²SCAN-D4": 10.16, "B2GP-PLYP-D3(BJ)": 10.13, "CCSD(T)": 10.16}, {"member": "e⁻ + AlBr3(NHMe2) → AlBr2(NHMe2)⁺ + Br + 2 e⁻ (L = NHMe2, dimethylamine)", "ωB97M-V": 10.36, "PBE0-D3(BJ)": 10.41, "r²SCAN-D4": 10.45, "B2GP-PLYP-D3(BJ)": 10.37, "CCSD(T)": 10.42}, {"member": "e⁻ + AlBr3(py) → AlBr2(py)⁺ + Br + 2 e⁻ (L = py, pyridine)", "ωB97M-V": 9.96, "PBE0-D3(BJ)": 10.02, "r²SCAN-D4": 10.07, "B2GP-PLYP-D3(BJ)": 9.99, "CCSD(T)": 10.04}, {"member": "e⁻ + AlBr3(NCMe) → AlBr2(NCMe)⁺ (rearranged) + Br + 2 e⁻ (L = NCMe, acetonitrile)", "note": "So this value isn't comparable with an intact ion's.", "ωB97M-V": 10.1, "PBE0-D3(BJ)": 10.16, "r²SCAN-D4": 10.2, "B2GP-PLYP-D3(BJ)": 10.15, "CCSD(T)": 10.2}, {"member": "e⁻ + AlBr3(OMe2) → AlBr2(OMe2)⁺ + Br + 2 e⁻ (L = OMe2, dimethyl ether)", "ωB97M-V": 10.3, "PBE0-D3(BJ)": 10.37, "r²SCAN-D4": 10.42, "B2GP-PLYP-D3(BJ)": 10.3, "CCSD(T)": 10.35}, {"member": "e⁻ + AlBr3(thf) → AlBr2(thf)⁺ + Br + 2 e⁻ (L = thf, tetrahydrofuran)", "ωB97M-V": 10.12, "PBE0-D3(BJ)": 10.19, "r²SCAN-D4": 10.21, "B2GP-PLYP-D3(BJ)": 10.13, "CCSD(T)": 10.17}, {"member": "e⁻ + AlBr3(SMe2) → AlBr2(SMe2)⁺ + Br + 2 e⁻ (L = SMe2, dimethyl sulfide)", "ωB97M-V": 10.37, "PBE0-D3(BJ)": 10.42, "r²SCAN-D4": 10.45, "B2GP-PLYP-D3(BJ)": 10.4, "CCSD(T)": 10.43}], "agreement": {"margin": 0.05, "all methods": {"on_each_member's_sign": {"agree": 9, "disagree": 0}, "on_each_pair's_order": {"agree": 30, "disagree": 0, "too_close_to_tell": 6}}, "PBE0-D3(BJ) against ωB97M-V": {"on_each_member's_sign": {"agree": 9, "disagree": 0}, "on_each_pair's_order": {"agree": 30, "disagree": 0, "too_close_to_tell": 6}, "mean_difference": 0.0589, "mean_absolute_difference_as_percent_of_the_mean_size": 0.6, "mean_absolute_difference_in_changes_between_members_as_percent_of_their_mean_size": 4.2}, "r²SCAN-D4 against ωB97M-V": {"on_each_member's_sign": {"agree": 9, "disagree": 0}, "on_each_pair's_order": {"agree": 30, "disagree": 0, "too_close_to_tell": 6}, "mean_difference": 0.0978, "mean_absolute_difference_as_percent_of_the_mean_size": 0.9, "mean_absolute_difference_in_changes_between_members_as_percent_of_their_mean_size": 6.3}, "B2GP-PLYP-D3(BJ) against ωB97M-V": {"on_each_member's_sign": {"agree": 9, "disagree": 0}, "on_each_pair's_order": {"agree": 32, "disagree": 0, "too_close_to_tell": 4}, "mean_difference": 0.0233, "mean_absolute_difference_as_percent_of_the_mean_size": 0.2, "mean_absolute_difference_in_changes_between_members_as_percent_of_their_mean_size": 4.3}, "CCSD(T) against ωB97M-V": {"on_each_member's_sign": {"agree": 9, "disagree": 0}, "on_each_pair's_order": {"agree": 32, "disagree": 0, "too_close_to_tell": 4}, "mean_difference": 0.0622, "mean_absolute_difference_as_percent_of_the_mean_size": 0.6, "mean_absolute_difference_in_changes_between_members_as_percent_of_their_mean_size": 4.9}}}, {"quantity": "the threshold at 0 K of dissociative attachment, with the electron on what remains, in eV"}]}